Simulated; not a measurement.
{"series": "added X (5.4 per nm², or 4/3 for each (1×1) cell of the unreconstructed face), on bare InP(110)", "what_changes": "the halogen X", "about": "These values are gathered from the members' own records, and the series may have further members that aren't given here. A pair of members is compared in the methods that have both. The methods disagree on it if two put it in opposite orders, each by more than any stated margin, and it's otherwise too close to tell if one is within that margin. Signs are counted likewise. A percentage is null where the mean size is within the margin. Agreement between methods doesn't show that they're right.", "quantities": [{"quantity": "the mean energy of 1/2 X₂(g) → X(surface), in eV", "methods_and_checks": ["r²SCAN+rVV10, on the lowest structures that a search on learned potentials and DFT's relaxations found. A mean or a change counts from the starting surface. RPBE, rev-vdW-DF2 and HSE06 are single points on the r²SCAN+rVV10 structures and lattice, and of those only rev-vdW-DF2 has dispersion. The cell keeps the untreated lattice, so a modified layer can be strained. Energies have no zero-point, thermal or spin–orbit terms, and none is a barrier. Against measurements, r²SCAN+rVV10 overbound atoms on metals by a mean 12% of their bonds (28% for halogens), where RPBE erred by 5%, and its shifts of levels were off by 38%. Both missed our marks. No binding energy was checked on a semiconductor."], "members": [{"member": "F", "note": "Back bonds broken in the cell: 3. Added atoms that lie beneath a neighbour: 4. Atoms other than H, N, O, S and halogens that lie over 1.2 Å from the starting places that they best match: 1 P (up to 2.7 Å; 1 lifted by over 1.5 Å, and at most 1.9).", "r²SCAN+rVV10": -3.55, "RPBE": -3.01, "rev-vdW-DF2": -3.29, "HSE06": -3.37}, {"member": "Cl", "note": "Back bonds broken in the cell: 8. Added atoms that lie beneath a neighbour: 1. Atoms other than H, N, O, S and halogens that lie over 1.2 Å from the starting places that they best match: 3 In (up to 4.5 Å; 1 lifted by over 1.5 Å, and at most 3.2) and 3 P (up to 6.2 Å). New bonds among the surface's own atoms: 5 P–P.", "r²SCAN+rVV10": -2.04, "RPBE": -1.61, "rev-vdW-DF2": -1.88, "HSE06": -1.8}, {"member": "Br", "note": "Back bonds broken in the cell: 10. Added atoms that lie beneath a neighbour: 0. Atoms other than H, N, O, S and halogens that lie over 1.2 Å from the starting places that they best match: 3 In (up to 3.9 Å; 1 lifted by over 1.5 Å, and at most 2.2) and 3 P (up to 6.2 Å). New bonds among the surface's own atoms: 3 In–P, 5 P–P and 1 In–In.", "r²SCAN+rVV10": -1.81, "RPBE": -1.3, "rev-vdW-DF2": -1.63, "HSE06": -1.55}, {"member": "I", "note": "Back bonds broken in the cell: 10. Added atoms that lie beneath a neighbour: 0. Atoms other than H, N, O, S and halogens that lie over 1.2 Å from the starting places that they best match: 3 In (up to 4.0 Å; 1 lifted by over 1.5 Å, and at most 2.3) and 3 P (up to 6.2 Å). New bonds among the surface's own atoms: 3 In–P, 5 P–P and 1 In–In.", "r²SCAN+rVV10": -1.45, "RPBE": -0.87, "rev-vdW-DF2": -1.3, "HSE06": -1.16}], "agreement": {"margin": 0.03, "all methods": {"on_each_member's_sign": {"agree": 4, "disagree": 0}, "on_each_pair's_order": {"agree": 6, "disagree": 0}}, "RPBE against r²SCAN+rVV10": {"on_each_member's_sign": {"agree": 4, "disagree": 0}, "on_each_pair's_order": {"agree": 6, "disagree": 0}, "mean_difference": 0.515, "mean_absolute_difference_as_percent_of_the_mean_size": 23.3, "mean_absolute_difference_in_changes_between_members_as_percent_of_their_mean_size": 7.4}, "rev-vdW-DF2 against r²SCAN+rVV10": {"on_each_member's_sign": {"agree": 4, "disagree": 0}, "on_each_pair's_order": {"agree": 6, "disagree": 0}, "mean_difference": 0.188, "mean_absolute_difference_as_percent_of_the_mean_size": 8.5, "mean_absolute_difference_in_changes_between_members_as_percent_of_their_mean_size": 5.4}, "HSE06 against r²SCAN+rVV10": {"on_each_member's_sign": {"agree": 4, "disagree": 0}, "on_each_pair's_order": {"agree": 6, "disagree": 0}, "mean_difference": 0.242, "mean_absolute_difference_as_percent_of_the_mean_size": 11.0, "mean_absolute_difference_in_changes_between_members_as_percent_of_their_mean_size": 5.4}}}, {"quantity": "the rise of the vacuum level over the slab's inside, in eV", "methods_and_checks": ["r²SCAN+rVV10, on the lowest structures that a search on learned potentials and DFT's relaxations found. A mean or a change counts from the starting surface. RPBE, rev-vdW-DF2 and HSE06 are single points on the r²SCAN+rVV10 structures and lattice, and of those only rev-vdW-DF2 has dispersion. The cell keeps the untreated lattice, so a modified layer can be strained. Energies have no zero-point, thermal or spin–orbit terms, and none is a barrier. Against measurements, r²SCAN+rVV10 overbound atoms on metals by a mean 12% of their bonds (28% for halogens), where RPBE erred by 5%, and its shifts of levels were off by 38%. Both missed our marks. No binding energy was checked on a semiconductor. A rebuilt layer's shift of levels depends on the structure that its search ended in, which all the methods share. In 76 such layers a second search moved it by a mean 22% (0.24 eV) in r²SCAN+rVV10, and by up to 2 eV, with a change of sign. It moved 78 plain overlayers' shifts by a mean 4%, and seven of those by 0.05 to 0.5 eV."], "members": [{"member": "F", "r²SCAN+rVV10": 0.47, "RPBE": 0.48, "rev-vdW-DF2": 0.49, "HSE06": 0.49}, {"member": "Cl", "r²SCAN+rVV10": 0.95, "RPBE": 0.92, "rev-vdW-DF2": 0.89, "HSE06": 1.0}, {"member": "Br", "r²SCAN+rVV10": 1.39, "RPBE": 1.36, "rev-vdW-DF2": 1.32, "HSE06": 1.48}, {"member": "I", "r²SCAN+rVV10": 1.07, "RPBE": 1.05, "rev-vdW-DF2": 1.0, "HSE06": 1.16}], "agreement": {"margin": 0.03, "all methods": {"on_each_member's_sign": {"agree": 4, "disagree": 0}, "on_each_pair's_order": {"agree": 6, "disagree": 0}}, "RPBE against r²SCAN+rVV10": {"on_each_member's_sign": {"agree": 4, "disagree": 0}, "on_each_pair's_order": {"agree": 6, "disagree": 0}, "mean_difference": -0.0175, "mean_absolute_difference_as_percent_of_the_mean_size": 2.3, "mean_absolute_difference_in_changes_between_members_as_percent_of_their_mean_size": 4.5}, "rev-vdW-DF2 against r²SCAN+rVV10": {"on_each_member's_sign": {"agree": 4, "disagree": 0}, "on_each_pair's_order": {"agree": 6, "disagree": 0}, "mean_difference": -0.045, "mean_absolute_difference_as_percent_of_the_mean_size": 5.7, "mean_absolute_difference_in_changes_between_members_as_percent_of_their_mean_size": 9.7}, "HSE06 against r²SCAN+rVV10": {"on_each_member's_sign": {"agree": 4, "disagree": 0}, "on_each_pair's_order": {"agree": 6, "disagree": 0}, "mean_difference": 0.0625, "mean_absolute_difference_as_percent_of_the_mean_size": 6.4, "mean_absolute_difference_in_changes_between_members_as_percent_of_their_mean_size": 8.7}}}, {"quantity": "the energy to take off PX₃(g), in eV", "methods_and_checks": ["r²SCAN+rVV10. Each value is one local removal from the lowest structure that a search found, with ligands from within 5 Å. What stays behind was only relaxed, so a value is an upper bound, and can jump by several eV between members with the atom that was within reach and how well its hole heals. All the methods share those structures, so their agreement doesn't make such a jump a trend in etching. None has been checked against a measurement. RPBE, rev-vdW-DF2 and HSE06 are single points on the r²SCAN+rVV10 structures and lattice, and of those only rev-vdW-DF2 has dispersion. The cell keeps the untreated lattice, so a modified layer can be strained. Energies have no zero-point, thermal or spin–orbit terms, and none is a barrier."], "members": [{"member": "F", "note": "Bonds cut: 3 P–F. It had 3 of its 3 ligands already. Its own record lists a doubt.", "r²SCAN+rVV10": 3.26, "RPBE": 2.18, "rev-vdW-DF2": 2.69, "HSE06": 3.45}, {"member": "Cl", "note": "Bonds cut: 3 P–P and 4 In–Cl. It had none of its 3 ligands, and took 3 from other atoms. With the rest in its lowest known form it would be 3.81 eV in r²SCAN+rVV10.", "r²SCAN+rVV10": 4.42, "RPBE": 2.56, "rev-vdW-DF2": 3.61, "HSE06": 3.81}, {"member": "Br", "note": "Bonds cut: 4 In–P and 3 In–Br. It had none of its 3 ligands, and took 3 from other atoms. With the rest in its lowest known form it would be 4.30 eV in r²SCAN+rVV10.", "r²SCAN+rVV10": 5.02, "RPBE": 2.8, "rev-vdW-DF2": 3.61, "HSE06": 4.3}, {"member": "I", "note": "Bonds cut: 4 In–P and 3 In–I. It had none of its 3 ligands, and took 3 from other atoms. With the rest in its lowest known form it would be 4.17 eV in r²SCAN+rVV10.", "r²SCAN+rVV10": 5.14, "RPBE": 2.65, "rev-vdW-DF2": 3.8, "HSE06": 4.33}], "agreement": {"margin": 0.03, "all methods": {"on_each_member's_sign": {"agree": 4, "disagree": 0}, "on_each_pair's_order": {"agree": 4, "disagree": 1, "too_close_to_tell": 1}}, "RPBE against r²SCAN+rVV10": {"on_each_member's_sign": {"agree": 4, "disagree": 0}, "on_each_pair's_order": {"agree": 5, "disagree": 1}, "mean_difference": -1.91, "mean_absolute_difference_as_percent_of_the_mean_size": 42.9, "mean_absolute_difference_in_changes_between_members_as_percent_of_their_mean_size": 73.6}, "rev-vdW-DF2 against r²SCAN+rVV10": {"on_each_member's_sign": {"agree": 4, "disagree": 0}, "on_each_pair's_order": {"agree": 5, "disagree": 0, "too_close_to_tell": 1}, "mean_difference": -1.03, "mean_absolute_difference_as_percent_of_the_mean_size": 23.2, "mean_absolute_difference_in_changes_between_members_as_percent_of_their_mean_size": 48.9}, "HSE06 against r²SCAN+rVV10": {"on_each_member's_sign": {"agree": 4, "disagree": 0}, "on_each_pair's_order": {"agree": 5, "disagree": 0, "too_close_to_tell": 1}, "mean_difference": -0.487, "mean_absolute_difference_as_percent_of_the_mean_size": 13.1, "mean_absolute_difference_in_changes_between_members_as_percent_of_their_mean_size": 49.8}}}, {"quantity": "the energy to take off InX(g), in eV", "methods_and_checks": ["r²SCAN+rVV10. Each value is one local removal from the lowest structure that a search found, with ligands from within 5 Å. What stays behind was only relaxed, so a value is an upper bound, and can jump by several eV between members with the atom that was within reach and how well its hole heals. All the methods share those structures, so their agreement doesn't make such a jump a trend in etching. None has been checked against a measurement. RPBE, rev-vdW-DF2 and HSE06 are single points on the r²SCAN+rVV10 structures and lattice, and of those only rev-vdW-DF2 has dispersion. The cell keeps the untreated lattice, so a modified layer can be strained. Energies have no zero-point, thermal or spin–orbit terms, and none is a barrier."], "members": [{"member": "Cl", "note": "Bonds cut: 2 In–P and 1 In–Cl. It had 1 of its 1 ligand already.", "r²SCAN+rVV10": 1.85, "RPBE": 0.41, "rev-vdW-DF2": 1.26, "HSE06": 1.3}, {"member": "Br", "note": "Bonds cut: 1 In–In, 1 In–P and 1 In–Br. It had 1 of its 1 ligand already. For this product no atom was tried with its neighbours' ligands, which could cost less.", "r²SCAN+rVV10": 1.95, "RPBE": 0.76, "rev-vdW-DF2": 1.42, "HSE06": 1.48}, {"member": "I", "note": "Bonds cut: 1 In–In, 1 In–P and 1 In–I. It had 1 of its 1 ligand already.", "r²SCAN+rVV10": 1.98, "RPBE": 0.65, "rev-vdW-DF2": 1.45, "HSE06": 1.44}], "agreement": {"margin": 0.03, "all methods": {"on_each_member's_sign": {"agree": 3, "disagree": 0}, "on_each_pair's_order": {"agree": 2, "disagree": 0, "too_close_to_tell": 1}}, "RPBE against r²SCAN+rVV10": {"on_each_member's_sign": {"agree": 3, "disagree": 0}, "on_each_pair's_order": {"agree": 2, "disagree": 0, "too_close_to_tell": 1}, "mean_difference": -1.32, "mean_absolute_difference_as_percent_of_the_mean_size": 68.5, "mean_absolute_difference_in_changes_between_members_as_percent_of_their_mean_size": 192.3}, "rev-vdW-DF2 against r²SCAN+rVV10": {"on_each_member's_sign": {"agree": 3, "disagree": 0}, "on_each_pair's_order": {"agree": 2, "disagree": 0, "too_close_to_tell": 1}, "mean_difference": -0.55, "mean_absolute_difference_as_percent_of_the_mean_size": 28.5, "mean_absolute_difference_in_changes_between_members_as_percent_of_their_mean_size": 46.2}, "HSE06 against r²SCAN+rVV10": {"on_each_member's_sign": {"agree": 3, "disagree": 0}, "on_each_pair's_order": {"agree": 2, "disagree": 0, "too_close_to_tell": 1}, "mean_difference": -0.52, "mean_absolute_difference_as_percent_of_the_mean_size": 27.0, "mean_absolute_difference_in_changes_between_members_as_percent_of_their_mean_size": 61.5}}}, {"quantity": "the energy to take off InX₃(g), in eV", "methods_and_checks": ["r²SCAN+rVV10. Each value is one local removal from the lowest structure that a search found, with ligands from within 5 Å. What stays behind was only relaxed, so a value is an upper bound, and can jump by several eV between members with the atom that was within reach and how well its hole heals. All the methods share those structures, so their agreement doesn't make such a jump a trend in etching. None has been checked against a measurement. RPBE, rev-vdW-DF2 and HSE06 are single points on the r²SCAN+rVV10 structures and lattice, and of those only rev-vdW-DF2 has dispersion. The cell keeps the untreated lattice, so a modified layer can be strained. Energies have no zero-point, thermal or spin–orbit terms, and none is a barrier."], "members": [{"member": "Cl", "note": "Bonds cut: 3 In–Cl. It had 1 of its 3 ligands, and took 2 from other atoms.", "r²SCAN+rVV10": 3.45, "RPBE": 2.06, "rev-vdW-DF2": 3.09, "HSE06": 2.75}, {"member": "Br", "note": "Bonds cut: 3 In–P and 2 In–Br. It had 1 of its 3 ligands, and took 2 from other atoms.", "r²SCAN+rVV10": 3.54, "RPBE": 1.77, "rev-vdW-DF2": 2.97, "HSE06": 2.73}, {"member": "I", "note": "Bonds cut: 3 In–P and 2 In–I. It had 1 of its 3 ligands, and took 2 from other atoms. With the rest in its lowest known form it would be 3.24 eV in r²SCAN+rVV10.", "r²SCAN+rVV10": 3.55, "RPBE": 1.48, "rev-vdW-DF2": 2.96, "HSE06": 2.61}], "agreement": {"margin": 0.03, "all methods": {"on_each_member's_sign": {"agree": 3, "disagree": 0}, "on_each_pair's_order": {"agree": 0, "disagree": 2, "too_close_to_tell": 1}}, "RPBE against r²SCAN+rVV10": {"on_each_member's_sign": {"agree": 3, "disagree": 0}, "on_each_pair's_order": {"agree": 0, "disagree": 2, "too_close_to_tell": 1}, "mean_difference": -1.74, "mean_absolute_difference_as_percent_of_the_mean_size": 49.6, "mean_absolute_difference_in_changes_between_members_as_percent_of_their_mean_size": 680.0}, "rev-vdW-DF2 against r²SCAN+rVV10": {"on_each_member's_sign": {"agree": 3, "disagree": 0}, "on_each_pair's_order": {"agree": 0, "disagree": 2, "too_close_to_tell": 1}, "mean_difference": -0.507, "mean_absolute_difference_as_percent_of_the_mean_size": 14.4, "mean_absolute_difference_in_changes_between_members_as_percent_of_their_mean_size": 230.0}, "HSE06 against r²SCAN+rVV10": {"on_each_member's_sign": {"agree": 3, "disagree": 0}, "on_each_pair's_order": {"agree": 0, "disagree": 1, "too_close_to_tell": 2}, "mean_difference": -0.817, "mean_absolute_difference_as_percent_of_the_mean_size": 23.2, "mean_absolute_difference_in_changes_between_members_as_percent_of_their_mean_size": 240.0}}}]}